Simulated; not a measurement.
{"molecule": "SiCl2BrI", "what": "The cross section and rate for the ionisation of bromodichloroiodosilane by electrons, with its polarisability, in the gas", "formula": "BrCl2ISi", "about": "Each species is calculated as one molecule in vacuum, in its lowest form found. Molecules are chosen to fill series, and some have never been made.", "series": ["The ions of SiBrIX2, in the gas", "The ions of SiCl2IX, in the gas", "The ions of SiCl2BrX, in the gas", "The ions of SiClₙBrI, in the gas"], "method": {"structure": "The lowest form found of the neutral, a singlet, from starts that the learned potential OrbMol-v2 proposed. It was relaxed in ωB97X-D3(BJ), in PySCF.", "cross_section": "The binary-encounter-Bethe (BEB) model of Kim and Rudd (Phys. Rev. A 50, 3954), a formula with no fitted constant, on the binding and kinetic energies of Hartree–Fock orbitals from PySCF 2.15.1. Those are in def2-TZVP. The level with the largest share (92%) of the orbital that ωB97X-D3(BJ)'s ion lacks is moved to ωB97M-V's vertical ionisation energy, as is any that lies above that, and the others keep Hartree–Fock's energies, which are often too deep. The rates depend strongly on those levels, so they're rougher than the peak. It's the total over all the ions that a collision gives, but leaves out excitation followed by autoionisation. Orbitals of like energies are listed together. Atoms beyond Ne have that basis uncontracted, and SBKJC core potentials, after Huo and Kim (Chem. Phys. Lett. 319, 576). Ionisation from those cores is left out.", "on_G₀W₀'s_levels": "The same sum, on ωB97X-D3(BJ)'s orbitals in that basis, with their binding energies from PySCF's G₀W₀ (density-fitted, by analytic continuation), and with no level moved. Each estimates a band of the photoelectron spectrum, without spin–orbit coupling, though beyond about 20 eV a real band often breaks up into satellites. Levels that DFT puts deeper than 40 eV only keep DFT's energies, and are marked so. A level's make-up is Löwdin's, in the free atoms' orbitals.", "dipole_and_polarisability": "ωB97M-V without its VV10 term, in PySCF, with all electrons in x2c-TZVPPall and diffuse functions. The polarisability is the electronic part alone, from the dipole in small static fields."}, "checks_against_measurements": ["On 13 measured peak cross sections of main-group molecules (etchants, CO2 and halides of Si, Ga, Ge and Sn), BEB on Hartree–Fock's levels is off by a mean of 1.54 Å² (20.6%), and it misses the limits that were set beforehand (20% in values, 50% in their differences, and 85% of those with the right sign). Its mean signed error is -9.8%, and its largest is 3.71 Å². Its differences between related molecules are 38% off, and 10 of the 11 that are clearly not zero have the right sign. On those 13, BEB on G₀W₀'s levels is off by 22.7%, and misses the limits too. On 7 more (alcohols, oxides of nitrogen and C2H2), which are too few to judge, the two are off by 12.5% and 20.6%, or 16.1% and 19.5% with a rough value for SiMe4.", "The rates, and the cross sections away from the peak, aren't checked.", "On 240 measured photoelectron bands up to 20 eV, of 50 small closed-shell molecules with no metal (matched in order), G₀W₀ is off by a mean of 0.24 eV (1.6%) and at most 1.0 eV, which passes the limit of 3% that was set beforehand. On 58 measured first bands of closed shells, many with heavy atoms, G₀W₀ is off by a mean of 0.15 eV (1.3%) and at most 0.5 eV, which passes the limit of 3% that was set beforehand. Radicals' aren't checked.", "On 16 measured polarisabilities (of hydrides, halides, three metallocenes and OsO4), ωB97M-V is off by a mean of 0.31 Å³ (3.6%), which passes the limit of 6% that was set beforehand, as do its trends. It had no case like this one, so this counts as unchecked."], "vertical_ionisation_energy_eV": {"ωB97M-V": 10.03, "PBE0-D3(BJ)": 9.86, "r²SCAN-D4": 9.72, "B2GP-PLYP-D3(BJ)": 10.02, "CCSD(T)": 10.1}, "Hartree–Fock_orbitals_[binding_eV,kinetic_eV,electrons]": [[10.8, 14.6, 4, "moved to the ionisation energy"], [12.0, 20.1, 2], [12.1, 17.9, 2], [12.6, 20.3, 2], [13.2, 23.8, 2], [13.7, 21.9, 4], [15.1, 17.4, 2], [15.5, 18.5, 2], [15.9, 21.5, 2], [19.0, 16.5, 2], [25.3, 10.2, 2], [29.0, 13.2, 2], [30.4, 14.9, 2], [31.4, 12.5, 2]], "BEB_cross_section_Å²": {"12 eV": 0.776, "15 eV": 3.06, "20 eV": 7.49, "30 eV": 13.0, "50 eV": 16.8, "70 eV": 17.2, "100 eV": 16.1, "200 eV": 12.1, "500 eV": 6.79, "1000 eV": 4.04}, "its_peak": {"eV": 64, "Å²": 17.2}, "BEB_rate_coefficient_for_Maxwellian_electrons_m³_per_s": {"kT = 2 eV": {"value": 4.9e-16, "with_the_methods'_highest_and_lowest_ionisation_energies": [4.7e-16, 5.6e-16]}, "kT = 3 eV": {"value": 4.1e-15, "with_the_methods'_highest_and_lowest_ionisation_energies": [4e-15, 4.4e-15]}, "kT = 5 eV": {"value": 2.6e-14, "with_the_methods'_highest_and_lowest_ionisation_energies": [2.6e-14, 2.8e-14]}, "kT = 10 eV": {"value": 1.3e-13, "with_the_methods'_highest_and_lowest_ionisation_energies": [1.3e-13, 1.4e-13]}}, "on_G₀W₀'s_levels": {"G₀W₀_levels_[binding_eV,kinetic_eV,electrons,make-up]": [[10.4, 15.4, 4, "82% I 5p"], [11.4, 20.9, 2, "70% Br 4p, 28% Cl 3p"], [11.5, 18.0, 2, "55% Br 4p, 30% I 5p"], [11.9, 20.9, 2, "46% Cl 3p, 30% Br 4p"], [12.4, 23.4, 2, "86% Cl 3p"], [12.9, 21.8, 4, "80% Cl 3p"], [14.1, 16.6, 2, "42% Cl 3p, 21% I 5p"], [14.5, 18.4, 2, "40% Cl 3p, 31% Br 4p"], [14.9, 21.3, 2, "73% Cl 3p"], [17.7, 16.3, 2, "37% Cl 3p, 23% Si 3s"], [21.9, 10.4, 2, "78% I 5s"], [24.8, 13.7, 2, "75% Br 4s"], [25.7, 15.0, 2, "85% Cl 3s"], [26.6, 12.1, 2, "66% Cl 3s"]], "BEB_cross_section_Å²": {"12 eV": 0.706, "15 eV": 3.47, "20 eV": 8.33, "30 eV": 14.3, "50 eV": 18.4, "70 eV": 18.7, "100 eV": 17.4, "200 eV": 13.0, "500 eV": 7.26, "1000 eV": 4.31}, "its_peak": {"eV": 62, "Å²": 18.8}, "BEB_rate_coefficient_for_Maxwellian_electrons_m³_per_s": {"kT = 2 eV": 5e-16, "kT = 3 eV": 4.4e-15, "kT = 5 eV": 2.9e-14, "kT = 10 eV": 1.4e-13}, "agreement": "Its first level, at 10.35 eV, is 1% above ωB97M-V's vertical ionisation energy without its spin–orbit shift. Its peak is 9% above that on Hartree–Fock's levels, and its rate at kT = 3 eV is 8% above theirs."}, "in_ωB97M-V": {"dipole_moment_D": 0.41, "mean_polarisability_Å³": 15.8}, "atoms_in_ωB97X-D3(BJ)_Å": "Si 0.000 0.000 0.000; Cl -0.165 1.505 -1.343; Cl -1.112 0.452 1.629; Br 2.089 -0.195 0.599; I -0.773 -2.041 -0.966", "run_times": ["ωB97X-D3(BJ) relaxations of a neutral species, with its vibrations, and its single points in four functionals and with spin–orbit coupling, and its ions at that structure, its Hartree–Fock orbitals and its dipole in small fields, in PySCF (5 atoms): 402 s on 8 vCPUs (AMD EPYC).", "ωB97X-D3(BJ) single points of a neutral and its cation, with the neutral's Hartree–Fock orbitals and G0W0 levels, in PySCF (5 atoms): 64 s on 4 vCPUs (AMD EPYC)."]}